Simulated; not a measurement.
{"formula": "SrCu2O3", "space_group": "Cmmm", "property": "barrier to an ion's migration", "of": {"ion": "Sr", "charge": 2, "mechanism": "vacancy", "path": "the easiest"}, "method": {"name": "r²SCAN in a supercell, on paths from nudged elastic bands in the learned potential PET-OMat", "program": "The DFT code, with UPET 0.3.1 and ASE 3.30 for the paths", "known_error": ""}, "notes": ["The barrier is the least energy, above the lowest form of one isolated vacancy, at which the hops that were found join into an endless path. The energy to make the vacancy, its binding to other defects, and zero-point motion are left out.", "The supercell has 96 atoms and repeats every 10.5 Å, with the crystal's lattice held. The vacancy is made by removing Sr²⁺, against a uniform background charge, so no polaron goes with it.", "The potential's own figures and the size corrections come from structures that the learned potential PET-OMat relaxed and DFT didn't. The potential was trained on PBE, and has no notion of charge.", "Each energy has its own size correction, for the strain between the defect and its periodic copies, which the potential finds in a cell of 288 atoms. By a sum over point charges, the charge's interaction with its copies makes the barrier too high by about 0.7 eV divided by the static permittivity, which wasn't calculated.", "The search follows a limited number of forms and hops, and can miss a lower path.", "Fixed settings of the search for hops, unless a run says otherwise: BFGS relaxes the defect's forms to 0.015 eV/Å or for 150 steps, whichever comes first. Each hop is first relaxed halfway along, in up to 5 of the roomiest ways past the atoms in between. Only hops that may bear on a barrier, and a few more, get a band, by one of those ways. Another way gets one only if its middle lies below that band's top, so a lower way can be missed. A band starts with 5 to 9 images between its ends, and has springs of 1 eV/Å² and the improved tangent. FIRE moves it to 0.3 eV/Å or for 25 steps, and then, with its top image climbing and looser limits for the others, to 0.04 eV/Å or for 80 steps. A band that passes a resting place is split there. A top image that hasn't settled is then moved on its own, by BFGS. A hop is given up if its ends relax to other places, if over 0.12 eV/Å is left on its top image, or if an atom jumps over 2.2 Å between images. In a larger cell BFGS relaxes each form and saddle to 0.01 eV/Å or for 110 steps, with a saddle kept from moving along its unstable mode, or along its band if none is found. It counts as lost there if its fastest atom's distance to one of its 4 nearest neighbours changes by over 0.3 Å. Any band still running 120 minutes into the search is stopped, and so is any relaxation at 180 minutes.", "Fixed settings of the denser bands in PET-OMat: up to 12 hops that still have no saddle, and may decide the easiest path or the barrier that was asked for, get such bands from two starts, and keep the lower. Those have 7 to 35 images between their ends, whatever number the run has set, and springs of 5 eV/Å². FIRE moves them whole for up to 250 steps, and only then do their top images climb, by BFGS. They are given up 220 minutes into the search, and in this potential the search's other two limits on time are 180 minutes longer than usual.", "Fixed settings of DFT's correction of a hop: it takes up to 10 quasi-Newton steps, which start from the potential's force constants and move no atom over 0.2 Å. They end once the next is predicted to change the energy by under 0.02 eV, or 0.06 after the last that is allowed, and that change is added. A saddle whose first forces reach 0.15 eV/Å (rms) is also tested by a step off it, if any step is left.", "The remaining notes are on the crystal's structure and ground state.", "The measured crystal that matches it was made under high pressure, and may be only metastable at normal pressure.", "r²SCAN can choose the wrong magnetic order, or give one to a crystal that really has none."], "caution": "Some of these results are doubtful; see the notes after them.", "values": {"barrier_eV": 2.46, "path_crosses_the_crystal": "along a", "hops_calculated_in_DFT": [{"between": "two Sr sites", "length_Å": 3.92, "direction": "along a", "saddle_above_the_lowest_form_eV": 2.46}], "neighbours_of_the_moving_ion": {"at_the_limiting_saddle": "2 O at 2.35 Å and 2 Cu at 2.67 Å", "nearest_other_atom_there": "O at 2.90 Å", "nearest_O_there_had_they_not_moved": "1.95 Å", "nearest_O_when_it_is_on_its_lattice_site": "8 at 2.63 Å"}, "size_correction_in_the_barrier_eV": -0.12, "by_the_learned_potential_alone": {"barrier_eV": 2.15, "energies_along_the_limiting_hop_without_size_correction_eV": [0.0, 0.51, 1.54, 2.16, 2.27, 2.15, 1.52, 0.5, 0.0], "limiting_hop_bows_by_Å": 1.1}}, "structure": {"cell": {"a": 3.919, "b": 11.526, "c": 3.505}, "sites": [["Sr", "2a", 0, 0, 0], ["Cu", "4j", 0, 0.3347, 0.5], ["O", "2c", 0.5, 0, 0.5], ["O", "4j", 0, 0.1703, 0.5]], "relaxed_in": "r²SCAN", "starting_structure": "a calculated one from the Materials Project"}, "ground_state": {"method": "r²SCAN", "program": "dft", "energy_above_hull_meV_per_atom": 8, "magnetic_order": "antiferromagnetic"}, "notes_on_the_results": {"notes": ["The supercell's net moment is 0.0 μB with the vacancy at rest, and 0.0 at the saddle. Each was started from one pattern of spins, and other states of the spins or orbitals, which weren't searched, could shift the barrier.", "On the potential's vacancy and saddle, r²SCAN found forces of 0.18 eV/Å (rms). Relaxing them in r²SCAN moved atoms by up to 0.25 Å. That took 2 steps for the vacancy and 4 steps for the saddle.", "Of 4 candidate hops, the potential has a finished band for 3. With no correction for the cell's size, it has the limiting hop's top at 2.27 eV. The lowest hops that this calculation left to the potential are one of 3.50 Å along c, with its top at 2.82 eV; one of 6.09 Å along ⟨110⟩, at 3.24 eV. Those with no finished band include one of 5.26 Å along ⟨101⟩, whose roughly relaxed middle lies at 4.83 eV.", "By the potential alone, on structures that it relaxed and with its size corrections, joining hops into one network in the ac plane takes 0.47 eV more than its own easiest path.", "Joining hops into one network in all three directions takes 3.74 eV, by a calculation that rests partly on structures which only the potential relaxed. The search tries no hop longer than 6.3 Å, and the 3.74 eV hop is nearly that long, so it may have missed a lower path.", "To the potential this lattice is squeezed, with a mean pressure of 3.7 GPa, which can shift its own values. PET-OMat takes no spins as input, and learned mostly from parallel ones.", "In the supercell the potential has 2.27 eV for the saddle that limits its own easiest path, and on the same structures, with no atom moved, a second potential, MACE-MPA-0, has 1.92 eV.", "The remaining notes are on the crystal's structure and ground state.", "The crystal's relaxation began in space group Pmmn with 12 atoms in the primitive cell, and ended within 0.03 Å of the higher symmetry of space group Cmmm.", "Without a U, the gap in r²SCAN of a compound with moments on an open d shell can be several times too narrow."]}, "run_times": {"this_property": ["The learned potential PET-OMat, relaxations and nudged elastic bands for a vacancy's hops, then single points of the smaller cell in MACE-MPA-0 (95 atoms, at least 3 paths, minima and saddles relaxed again with 287 atoms): 5.1 min on 16 vCPUs (Intel Xeon).", "The learned potential PET-OMat, finite-difference Hessian to precondition DFT's steps, 2 runs (95 atoms): 98 s to 1.7 min each on 4 vCPUs (AMD EPYC).", "r²SCAN single point, 9 runs (95 atoms, 1 k-point, spin-polarised, charged cell): 21 to 28 s each on 16 vCPUs (AMD EPYC), summing to 3.8 min.", "Together these used 2.6 vCPU-hours."]}}